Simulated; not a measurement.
{"formula": "ScAsS", "space_group": "Pnma", "property": "Bader charges", "method": {"name": "r²SCAN, with Bader's analysis of the density", "program": "our DFT code", "known_error": "In our tests on over 100 crystals, our DFT code's and VASP's mean charges of an element differed by 0.01 e in the median, and by about 0.3 e at most, in perchlorates, where our DFT code's match a calculation with all the electrons."}, "notes": ["A Bader charge is not an oxidation state: in a salt it's usually smaller, and in an alloy it also counts how the atoms share the space.", "Our own script averages the atoms' charges, and gives any maximum of the density on a bond between two like atoms of a non-metal or metalloid to those atoms."], "caution": "The crystal's structure or ground state is in some doubt; see the notes after the results.", "values": {"mean_charges_e": {"Sc": 1.77, "As": -0.51, "S": -1.26}, "mean_basin_volumes_Å3": {"Sc": 10.6, "As": 23.1, "S": 25.5}}, "structure": {"cell": {"a": 6.618, "b": 3.506, "c": 10.214}, "sites": [["Sc", "4c", 0.2409, 0.25, 0.1898], ["As", "4c", 0.38, 0.25, 0.468], ["S", "4c", 0.4657, 0.25, 0.8218]], "relaxed_in": "r²SCAN", "starting_structure": "a calculated one from the Alexandria database"}, "ground_state": {"method": "r²SCAN", "program": "our DFT code", "energy_above_hull_meV_per_atom": 111, "magnetic_order": "none"}, "notes_on_the_results": {"notes": ["The remaining notes are on the crystal's structure and ground state.", "In r²SCAN, a gap as narrow as this crystal's is often half the real one, or less."]}, "run_times": {"this_property": ["Our DFT code, r²SCAN single point with Bader charges (12 atoms, 162 k-points): 19 s on 4 vCPUs (AMD EPYC)."]}}